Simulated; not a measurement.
{"formula": "Er2Ni21B6", "space_group": "Fm-3m", "property": "Bader charges", "method": {"name": "r²SCAN, with Bader's analysis of the density", "program": "our DFT code", "known_error": "In our tests on ten compounds of lanthanides with 4f in the core, our DFT code's charge on the lanthanide was 0.03 to 0.08 e higher than VASP's, and no other element's differed by more."}, "notes": ["Sites are numbered by element in the order of the structure's list, and are given only where an element's atoms differ by 0.05 e or more.", "A Bader charge is not an oxidation state: in a salt it's usually smaller, and in an alloy it also counts how the atoms share the space.", "Our own script averages the atoms' charges, and gives any maximum of the density on a bond between two like atoms of a non-metal or metalloid to those atoms.", "Electrons between the atoms, as in an electride, count as an atom's unless the density has a maximum there.", "The remaining notes are on the crystal's structure and ground state.", "Er is calculated as trivalent, with its 4f electrons held in the core, so their moment and levels are left out. Its PAW file is pslibrary's, regenerated with an added f projector that was set by agreement with VASP."], "caution": "The crystal's structure or ground state is in some doubt; see the notes after the results.", "values": {"mean_charges_e": {"Er": 1.48, "Ni": -0.05, "B": -0.31}, "charges_of_unlike_sites_e": {"Ni1": 0.16, "Ni2": -0.03, "Ni3": -0.09}, "mean_basin_volumes_Å3": {"Er": 12.9, "Ni": 10.7, "B": 7.3}}, "structure": {"cell": {"a": 10.551}, "sites": [["Er", "8c", 0.25, 0.25, 0.25], ["Ni", "4a", 0, 0, 0], ["Ni", "32f", 0.3874, 0.3874, 0.3874], ["Ni", "48h", 0, 0.1684, 0.1684], ["B", "24e", 0.2704, 0, 0]], "relaxed_in": "r²SCAN", "starting_structure": "a calculated one from the Materials Project"}, "ground_state": {"method": "r²SCAN", "program": "our DFT code", "energy_above_hull_meV_per_atom": 0, "magnetic_order_without_4f_moments": "ferromagnetic"}, "notes_on_the_results": {"notes": ["The remaining notes are on the crystal's structure and ground state.", "DFT often gives a metal weak moments, outside its 4f shells, that the real one lacks, so this one's may not be real. In the real crystal, ordered 4f spins can induce such weak moments, and set their order."]}, "run_times": {"this_property": ["Our DFT code, r²SCAN single point with Bader charges (29 atoms, 8×8×8 k-mesh, spin-polarised): 2.3 min on 16 vCPUs (Intel Xeon)."]}}